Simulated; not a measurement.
{"series": "Core levels of the products of the adsorption of HCOOH on H-ended (100) faces", "what_changes": "the semiconductor", "about": "These values are gathered from the members' own records, and the series may have further members that aren't given here. A pair of members is compared in the methods that have both. The methods disagree on it if two put it in opposite orders, each by more than any stated margin, and it's otherwise too close to tell if one is within that margin. Signs are counted likewise. A percentage is null where the mean size is within the margin. Agreement between methods doesn't show that they're right.", "quantities": [{"quantity": "O 1s binding energy from the clean face's vacuum level, in eV", "methods_and_checks": ["Plane-wave PAW DFT in VASP 6.6.1, as the difference of total energies with and without a core hole, corrected on a surface for the hole's periodic images. Each functional takes the same structure, which r²SCAN+rVV10 in our DFT code relaxed, mostly from a learned potential's proposal. Each element's binding energies are tied to one measured line, so the functionals' agreement on their size shows little, and it's their changes between members that test them. The runs have a frozen core, and on our test molecules r²SCAN's 2p shifts of Al, Si, P and S were on average 6 to 7% larger than all-electron PySCF's, by up to 0.6 eV, and some metals' were off by as large a share or more. A small shift whose initial- and final-state parts nearly cancel can be off by a larger one. A member with unlike atoms of an element gives the sort that its note names. Unless the quantity names an element, that atom can be of another element from one member to the next, as the one that binds comes first. Outside metals each face has its own zero, its vacuum level, so a change of binding energy between faces includes that of their potentials, and spectra wouldn't show it as it stands. Members can differ in their site and coverage, and their own records have the known errors."], "members": [{"member": "Si(100)-(2×1), with one H on each dimer atom", "note": "1s of O in CH3O2, bonded to C, and to Si of the surface", "r²SCAN": 536.49, "HSE06": 536.43, "PBEsol": 536.53}, {"member": "Si₀.₅Ge₀.₅(100)-(2×1), with one H on each dimer atom", "note": "1s of O in CH3O2, bonded to C, and to Si of the surface", "r²SCAN": 536.33, "HSE06": 536.28, "PBEsol": 536.37}], "agreement": {"margin": 0.1, "all methods": {"on_each_member's_sign": {"agree": 2, "disagree": 0}, "on_each_pair's_order": {"agree": 1, "disagree": 0}}, "HSE06 against r²SCAN": {"on_each_member's_sign": {"agree": 2, "disagree": 0}, "on_each_pair's_order": {"agree": 1, "disagree": 0}, "mean_difference": -0.055, "mean_absolute_difference_as_percent_of_the_mean_size": 0.0, "mean_absolute_difference_in_changes_between_members_as_percent_of_their_mean_size": 6.2}, "PBEsol against r²SCAN": {"on_each_member's_sign": {"agree": 2, "disagree": 0}, "on_each_pair's_order": {"agree": 1, "disagree": 0}, "mean_difference": 0.04, "mean_absolute_difference_as_percent_of_the_mean_size": 0.0, "mean_absolute_difference_in_changes_between_members_as_percent_of_their_mean_size": 0.0}}}, {"quantity": "shift from free HCOOH's O bonded to C, in eV", "methods_and_checks": ["Plane-wave PAW DFT in VASP 6.6.1, as the difference of total energies with and without a core hole, corrected on a surface for the hole's periodic images. Each functional takes the same structure, which r²SCAN+rVV10 in our DFT code relaxed, mostly from a learned potential's proposal. Each element's binding energies are tied to one measured line, so the functionals' agreement on their size shows little, and it's their changes between members that test them. The runs have a frozen core, and on our test molecules r²SCAN's 2p shifts of Al, Si, P and S were on average 6 to 7% larger than all-electron PySCF's, by up to 0.6 eV, and some metals' were off by as large a share or more. A small shift whose initial- and final-state parts nearly cancel can be off by a larger one. A member with unlike atoms of an element gives the sort that its note names. Unless the quantity names an element, that atom can be of another element from one member to the next, as the one that binds comes first. Outside metals each face has its own zero, its vacuum level, so a change of binding energy between faces includes that of their potentials, and spectra wouldn't show it as it stands. Members can differ in their site and coverage, and their own records have the known errors."], "members": [{"member": "Si(100)-(2×1), with one H on each dimer atom", "note": "1s of O in CH3O2, bonded to C, and to Si of the surface; counted from free HCOOH's O bonded to C", "HSE06": -2.44, "PBEsol": -2.44}, {"member": "Si₀.₅Ge₀.₅(100)-(2×1), with one H on each dimer atom", "note": "1s of O in CH3O2, bonded to C, and to Si of the surface; counted from free HCOOH's O bonded to C", "HSE06": -2.6, "PBEsol": -2.59}]}, {"quantity": "C 1s binding energy from the clean face's vacuum level, in eV", "methods_and_checks": ["Plane-wave PAW DFT in VASP 6.6.1, as the difference of total energies with and without a core hole, corrected on a surface for the hole's periodic images. Each functional takes the same structure, which r²SCAN+rVV10 in our DFT code relaxed, mostly from a learned potential's proposal. Each element's binding energies are tied to one measured line, so the functionals' agreement on their size shows little, and it's their changes between members that test them. The runs have a frozen core, and on our test molecules r²SCAN's 2p shifts of Al, Si, P and S were on average 6 to 7% larger than all-electron PySCF's, by up to 0.6 eV, and some metals' were off by as large a share or more. A small shift whose initial- and final-state parts nearly cancel can be off by a larger one. A member with unlike atoms of an element gives the sort that its note names. Unless the quantity names an element, that atom can be of another element from one member to the next, as the one that binds comes first. Outside metals each face has its own zero, its vacuum level, so a change of binding energy between faces includes that of their potentials, and spectra wouldn't show it as it stands. Members can differ in their site and coverage, and their own records have the known errors."], "members": [{"member": "Si(100)-(2×1), with one H on each dimer atom", "note": "1s of C in CH3O2, bonded to 2 H and 2 O", "r²SCAN": 292.6, "HSE06": 292.64, "PBEsol": 292.45}, {"member": "Si₀.₅Ge₀.₅(100)-(2×1), with one H on each dimer atom", "note": "1s of C in CH3O2, bonded to 2 H and 2 O", "r²SCAN": 292.51, "HSE06": 292.55, "PBEsol": 292.37}], "agreement": {"margin": 0.1, "all methods": {"on_each_member's_sign": {"agree": 2, "disagree": 0}, "on_each_pair's_order": {"agree": 0, "disagree": 0, "too_close_to_tell": 1}}, "HSE06 against r²SCAN": {"on_each_member's_sign": {"agree": 2, "disagree": 0}, "on_each_pair's_order": {"agree": 0, "disagree": 0, "too_close_to_tell": 1}, "mean_difference": 0.04, "mean_absolute_difference_as_percent_of_the_mean_size": 0.0, "mean_absolute_difference_in_changes_between_members_as_percent_of_their_mean_size": null}, "PBEsol against r²SCAN": {"on_each_member's_sign": {"agree": 2, "disagree": 0}, "on_each_pair's_order": {"agree": 0, "disagree": 0, "too_close_to_tell": 1}, "mean_difference": -0.145, "mean_absolute_difference_as_percent_of_the_mean_size": 0.0, "mean_absolute_difference_in_changes_between_members_as_percent_of_their_mean_size": null}}}, {"quantity": "shift from free HCOOH's C bonded to H and 2 O, in eV", "methods_and_checks": ["Plane-wave PAW DFT in VASP 6.6.1, as the difference of total energies with and without a core hole, corrected on a surface for the hole's periodic images. Each functional takes the same structure, which r²SCAN+rVV10 in our DFT code relaxed, mostly from a learned potential's proposal. Each element's binding energies are tied to one measured line, so the functionals' agreement on their size shows little, and it's their changes between members that test them. The runs have a frozen core, and on our test molecules r²SCAN's 2p shifts of Al, Si, P and S were on average 6 to 7% larger than all-electron PySCF's, by up to 0.6 eV, and some metals' were off by as large a share or more. A small shift whose initial- and final-state parts nearly cancel can be off by a larger one. A member with unlike atoms of an element gives the sort that its note names. Unless the quantity names an element, that atom can be of another element from one member to the next, as the one that binds comes first. Outside metals each face has its own zero, its vacuum level, so a change of binding energy between faces includes that of their potentials, and spectra wouldn't show it as it stands. Members can differ in their site and coverage, and their own records have the known errors."], "members": [{"member": "Si(100)-(2×1), with one H on each dimer atom", "note": "1s of C in CH3O2, bonded to 2 H and 2 O; counted from free HCOOH's C bonded to H and 2 O", "r²SCAN": -3.13, "HSE06": -3.28, "PBEsol": -3.14}, {"member": "Si₀.₅Ge₀.₅(100)-(2×1), with one H on each dimer atom", "note": "1s of C in CH3O2, bonded to 2 H and 2 O; counted from free HCOOH's C bonded to H and 2 O", "r²SCAN": -3.22, "HSE06": -3.37, "PBEsol": -3.22}], "agreement": {"margin": 0.1, "all methods": {"on_each_member's_sign": {"agree": 2, "disagree": 0}, "on_each_pair's_order": {"agree": 0, "disagree": 0, "too_close_to_tell": 1}}, "HSE06 against r²SCAN": {"on_each_member's_sign": {"agree": 2, "disagree": 0}, "on_each_pair's_order": {"agree": 0, "disagree": 0, "too_close_to_tell": 1}, "mean_difference": -0.15, "mean_absolute_difference_as_percent_of_the_mean_size": 4.7, "mean_absolute_difference_in_changes_between_members_as_percent_of_their_mean_size": null}, "PBEsol against r²SCAN": {"on_each_member's_sign": {"agree": 2, "disagree": 0}, "on_each_pair's_order": {"agree": 0, "disagree": 0, "too_close_to_tell": 1}, "mean_difference": -0.005, "mean_absolute_difference_as_percent_of_the_mean_size": 0.2, "mean_absolute_difference_in_changes_between_members_as_percent_of_their_mean_size": null}}}, {"quantity": "shift from free HCOOH's O bonded to H and C, in eV", "methods_and_checks": ["Plane-wave PAW DFT in VASP 6.6.1, as the difference of total energies with and without a core hole, corrected on a surface for the hole's periodic images. Each functional takes the same structure, which r²SCAN+rVV10 in our DFT code relaxed, mostly from a learned potential's proposal. Each element's binding energies are tied to one measured line, so the functionals' agreement on their size shows little, and it's their changes between members that test them. The runs have a frozen core, and on our test molecules r²SCAN's 2p shifts of Al, Si, P and S were on average 6 to 7% larger than all-electron PySCF's, by up to 0.6 eV, and some metals' were off by as large a share or more. A small shift whose initial- and final-state parts nearly cancel can be off by a larger one. A member with unlike atoms of an element gives the sort that its note names. Unless the quantity names an element, that atom can be of another element from one member to the next, as the one that binds comes first. Outside metals each face has its own zero, its vacuum level, so a change of binding energy between faces includes that of their potentials, and spectra wouldn't show it as it stands. Members can differ in their site and coverage, and their own records have the known errors."], "members": [{"member": "Si(100)-(2×1), with one H on each dimer atom", "note": "1s of O in CH3O2, bonded to H and C; counted from free HCOOH's O bonded to H and C", "r²SCAN": -3.13, "HSE06": -3.16, "PBEsol": -3.19}, {"member": "Si₀.₅Ge₀.₅(100)-(2×1), with one H on each dimer atom", "note": "1s of O in CH3O2, bonded to H and C; counted from free HCOOH's O bonded to H and C", "r²SCAN": -3.3, "HSE06": -3.32, "PBEsol": -3.36}], "agreement": {"margin": 0.1, "all methods": {"on_each_member's_sign": {"agree": 2, "disagree": 0}, "on_each_pair's_order": {"agree": 1, "disagree": 0}}, "HSE06 against r²SCAN": {"on_each_member's_sign": {"agree": 2, "disagree": 0}, "on_each_pair's_order": {"agree": 1, "disagree": 0}, "mean_difference": -0.025, "mean_absolute_difference_as_percent_of_the_mean_size": 0.8, "mean_absolute_difference_in_changes_between_members_as_percent_of_their_mean_size": 5.9}, "PBEsol against r²SCAN": {"on_each_member's_sign": {"agree": 2, "disagree": 0}, "on_each_pair's_order": {"agree": 1, "disagree": 0}, "mean_difference": -0.06, "mean_absolute_difference_as_percent_of_the_mean_size": 1.9, "mean_absolute_difference_in_changes_between_members_as_percent_of_their_mean_size": 0.0}}}, {"quantity": "shift from the substrate's own line, of a surface atom that the species has changed, in eV", "methods_and_checks": ["Plane-wave PAW DFT in VASP 6.6.1, as the difference of total energies with and without a core hole, corrected on a surface for the hole's periodic images. Each functional takes the same structure, which r²SCAN+rVV10 in our DFT code relaxed, mostly from a learned potential's proposal. Each element's binding energies are tied to one measured line, so the functionals' agreement on their size shows little, and it's their changes between members that test them. The runs have a frozen core, and on our test molecules r²SCAN's 2p shifts of Al, Si, P and S were on average 6 to 7% larger than all-electron PySCF's, by up to 0.6 eV, and some metals' were off by as large a share or more. A small shift whose initial- and final-state parts nearly cancel can be off by a larger one. A member with unlike atoms of an element gives the sort that its note names. Unless the quantity names an element, that atom can be of another element from one member to the next, as the one that binds comes first. Outside metals each face has its own zero, its vacuum level, so a change of binding energy between faces includes that of their potentials, and spectra wouldn't show it as it stands. Members can differ in their site and coverage, and their own records have the known errors."], "members": [{"member": "Si(100)-(2×1), with one H on each dimer atom", "note": "2p3/2 of surface Si bonded to 3 Si, and to O of the species", "r²SCAN": 0.88, "HSE06": 0.89, "PBEsol": 0.79}, {"member": "Si₀.₅Ge₀.₅(100)-(2×1), with one H on each dimer atom", "note": "2p3/2 of surface Si bonded to Si and 2 Ge, and to O of the species", "r²SCAN": 0.83, "HSE06": 0.84, "PBEsol": 0.74}], "agreement": {"margin": 0.1, "all methods": {"on_each_member's_sign": {"agree": 2, "disagree": 0}, "on_each_pair's_order": {"agree": 0, "disagree": 0, "too_close_to_tell": 1}}, "HSE06 against r²SCAN": {"on_each_member's_sign": {"agree": 2, "disagree": 0}, "on_each_pair's_order": {"agree": 0, "disagree": 0, "too_close_to_tell": 1}, "mean_difference": 0.01, "mean_absolute_difference_as_percent_of_the_mean_size": 1.2, "mean_absolute_difference_in_changes_between_members_as_percent_of_their_mean_size": null}, "PBEsol against r²SCAN": {"on_each_member's_sign": {"agree": 2, "disagree": 0}, "on_each_pair's_order": {"agree": 0, "disagree": 0, "too_close_to_tell": 1}, "mean_difference": -0.09, "mean_absolute_difference_as_percent_of_the_mean_size": 10.5, "mean_absolute_difference_in_changes_between_members_as_percent_of_their_mean_size": null}}}]}